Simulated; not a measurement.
{"formula": "ScAsO4·H2O", "space_group": "P-1", "property": "relaxed structure and formation energy", "method": {"name": "r²SCAN", "program": "dft", "known_error": "On oxides and halides in our tests, it missed measured formation enthalpies by 0.07 eV per atom and volumes by 1% on average. Its competing phases and elements may have used any of our builds. Put on one zero, their energies agreed within 0.13 meV per atom in nine of ten, but about one magnetic run in fifty ended in another state."}, "notes": ["A learned potential took the relaxation's first steps, and DFT finished it. No distortion of lower symmetry was looked for, except any that an order of spins or orbitals brings, so the crystal may be unstable against one.", "The hull is built from a list of measured and predicted phases of these elements, in the same method. Most of those were relaxed by a learned potential and then loosely by DFT, which in a few left the potential's cell as it was.", "In our tests the cohesive energies of 22 transition metals missed by 0.4 eV per atom on average, and a compound carries its elements' errors in proportion.", "The formation energy leaves out zero-point energy, which matters with so much hydrogen.", "A label such as H1 counts that element's sites, in the structure's order.", "Our list of phases has no other structure of this formula, so none was compared.", "The gap in r²SCAN is typically 20 to 30% too narrow, by our tests."], "structure": {"cell": {"a": 5.614, "b": 5.67, "c": 6.797, "alpha": 98.77, "beta": 94.41, "gamma": 107.71}, "sites": [["Sc", "2i", 0.1389, 0.2271, 0.2112], ["H", "2i", 0.3934, 0.8511, 0.2138], ["H", "2i", 0.4178, 0.8834, 0.8053], ["As", "2i", 0.2381, 0.3786, 0.7442], ["O", "2i", 0.1241, 0.1475, 0.8793], ["O", "2i", 0.1179, 0.2679, 0.5049], ["O", "2i", 0.1546, 0.6305, 0.8354], ["O", "2i", 0.4139, 0.0305, 0.227], ["O", "2i", 0.4444, 0.5445, 0.2234]], "relaxed_in": "r²SCAN", "before_relaxation": {"source": "a guess, made by putting other elements into another crystal's structure, and relaxing or resizing it with learned potentials", "space_group": "P-1", "cell": {"a": 5.644, "b": 5.678, "c": 6.83, "alpha": 98.33, "beta": 94.53, "gamma": 107.89}, "sites": [["Sc", "2i", 0.1402, 0.2254, 0.2117], ["H", "2i", 0.397, 0.8527, 0.2086], ["H", "2i", 0.4152, 0.878, 0.8053], ["As", "2i", 0.2398, 0.3798, 0.7441], ["O", "2i", 0.1205, 0.1497, 0.8792], ["O", "2i", 0.129, 0.2675, 0.5048], ["O", "2i", 0.1536, 0.631, 0.8288], ["O", "2i", 0.4149, 0.031, 0.2206], ["O", "2i", 0.444, 0.5429, 0.2183]]}}, "values": {"formation_energy_eV_per_atom": -2.001, "energy_above_hull_meV_per_atom": 0, "cohesive_energy_eV_per_atom": 4.87, "band_gap_eV": 5.08, "gap_is_direct": false, "least_direct_gap_eV": 5.12, "density_g_per_cm3": 3.32, "volume_Å3_per_atom": 11.22, "magnetic_order": "none", "dimensions_of_bonding": 3, "is_polar": false, "nearest_neighbours_Å": {"H–O": 0.98, "As–O": 1.66, "Sc–O": 1.99}, "neighbours": {"Sc": "6 O at 1.99 to 2.22 Å [ScO₆ octahedron, uneven bonds, angles 76 to 101°]", "H1 and H2": "1 O at 0.98 Å, facing 1 O at 1.77 to 1.86 Å (O–H···O 158 to 164°)", "As": "4 O at 1.66 to 1.71 Å [AsO₄ tetrahedron]", "O1": "1 As at 1.71 Å and 2 Sc at 2.15 and 2.22 Å", "O2, O3 and O5": "1 As at 1.66 to 1.69 Å and 1 Sc at 1.99 to 2.07 Å (As–O–Sc 137 to 153°)", "O4": "2 H at 0.98 Å (108° apart) and 1 Sc at 2.17 Å"}, "shortest_distances_of_other_pairs_Å": {"Sc–Sc": 3.45}, "lowest_mixture_of_other_formulas": [{"formula": "ScAsO4", "space_group": "I4_1/amd", "share_of_atoms": 0.667, "formation_energy_eV_per_atom": -2.471, "structure_is_from": "the Materials Project"}, {"formula": "H2O", "space_group": "Cmc2_1", "share_of_atoms": 0.333, "formation_energy_eV_per_atom": -1.045, "structure_is_from": "the Materials Project"}], "energy_above_that_mixture_meV_per_atom": -6}, "notes_on_the_results": {"notes": ["Through its 6 O, Sc shares an edge with 1 Sc, and corners with 5 As. Through its 4 O, As shares corners with 5 Sc.", "The formation energy is relative to hcp Sc (ferromagnetic in r²SCAN, unlike the real metal; the moments lower that metal by about 40 meV per Sc atom), H₂ molecules, black As (not its usual form) and O₂ molecules.", "The relaxed crystal is itself among the listed phases, one built by analogy with a form of InH₂AsO₅.", "No moments survive from a start with parallel spins.", "The band gap is indirect, from a point near k = (0.38, 0.29, −0.44) to the zone-boundary point k = (0.5, 0, −0.5). The least direct gap lies at the zone-boundary point k = (0.5, 0, −0.5). Here k is in the reciprocal axes of the conventional cell."]}, "run_times": {"relaxation_and_ground_state": ["The learned potential PET-MAD, first guess at the structure, which DFT may not use (18 atoms): 23 s on 4 vCPUs (AMD EPYC).", "r²SCAN single point, 2 runs (18 atoms): 11 s (48 k-points, spin-polarised) and 19 s (216 k-points) on 16 vCPUs (Intel Xeon).", "r²SCAN relaxation (18 atoms, 48 k-points, 7 steps): 5 s on 16 vCPUs (AMD EPYC).", "r²SCAN single point with band energies, 3 runs (18 atoms, 48 k-points): from 4 s (bands at 30 k-points) to 9 s (bands at 46 k-points) on 16 vCPUs, summing to 19 s.", "Together these used 16 vCPU-minutes."]}}